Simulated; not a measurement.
{"formula": "Sr4Ni", "space_group": "Cmce", "property": "plasma frequency and Fermi velocity", "method": {"name": "r²SCAN+rVV10", "program": "The DFT code and BoltzTraP2 26.3.1", "known_error": "In our tests on 28 metals, its plasma frequencies missed the measured ones by 13% in the median and were mostly too high, most of all in the magnets Fe and FeSn, at 1.7 and 2.6 times the measured."}, "notes": ["BoltzTraP2 interpolated the bands from 625 irreducible k-points. The sums over the Fermi surface are at 300 K, without spin–orbit coupling. The plasma frequency is Drude's, unscreened. All electrons are taken to have one mean free path λ, which isn't calculated. Correlations that make electrons heavier are left out."], "values": {"plasma_frequency_eV": 1.85, "rms_fermi_velocity_1e5_m_per_s": 2.98, "resistivity_times_mean_free_path_1e-16_ohm_m2": 46.1, "lowest_plasma_frequency_eV": 1.6, "highest_plasma_frequency_eV": 2.11, "resistivity_times_mean_free_path_along_best_axis_1e-16_ohm_m2": 36.2, "resistivity_times_mean_free_path_along_worst_axis_1e-16_ohm_m2": 60.2}, "structure": {"cell": {"a": 8.428, "b": 14.849, "c": 7.015}, "sites": [["Sr", "8e", 0.25, 0.0772, 0.25], ["Sr", "8f", 0, 0.1642, 0.7745], ["Ni", "4a", 0, 0, 0]], "relaxed_in": "r²SCAN+rVV10", "starting_structure": "a calculated one from the Alexandria database"}, "ground_state": {"method": "r²SCAN+rVV10", "program": "dft", "energy_above_hull_meV_per_atom": 52, "magnetic_order": "none"}, "notes_on_the_results": {"notes": ["The plasma frequency is 2.11 eV along c, 1.79 along a and 1.60 along b, with a root mean square of 1.85. On their own k-mesh, these sums have 0.64 states per eV and atom at the Fermi level.", "The resistivity times λ is 36.2 × 10⁻¹⁶ Ω m² along c, 48.0 along a and 60.2 along b, with a harmonic mean of 46.1."]}, "run_times": {"this_property": ["r²SCAN+rVV10 single point with band energies, 7 runs (10 atoms, 120 k-points): from 10 s (bands at 236 k-points) to 35 s (bands at 625 k-points) on 16 vCPUs (AMD EPYC), summing to 2.4 min.", "BoltzTraP2, band interpolation and Boltzmann transport, 4 runs (10 atoms, 8 bands): from 3 s (42 irreducible k-points) to 5 s (625 irreducible k-points) on 4 vCPUs (AMD EPYC), summing to 14 s.", "Together these used 40 vCPU-minutes."]}}